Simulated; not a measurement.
{"formula": "Ti2ON2", "space_group": "P1", "property": "electric field gradients and quadrupole couplings", "method": {"name": "r²SCAN", "program": "dft", "known_error": "In our tests on 74 crystals, 83 quadrupole couplings of various elements lay typically 10% from the measured ones, and within 25% four times in five, though small ones can be far off."}, "notes": ["The gradients are for atoms at rest. Vzz is the tensor's principal value of largest size. A coupling is the size of eQVzz/h, for the isotope's tabulated quadrupole moment Q (Stone, IAEA, INDC(NDS)-0833, 2021). A site's number counts its element's sites in the structure's order.", "The remaining notes are on the crystal's structure and ground state.", "The gap in r²SCAN is typically 20 to 30% too narrow, by our tests."], "caution": "Some of these results are doubtful; see the notes after them.", "structure": {"cell": {"a": 8.148, "b": 8.153, "c": 8.175, "alpha": 109.46, "beta": 109.44, "gamma": 109.37}, "sites": [["Ti", "1a", 0, 0, 0], ["Ti", "1a", 0.0002, 0.5174, 0.5075], ["Ti", "1a", 0.0313, 0.8027, 0.2447], ["Ti", "1a", 0.1999, 0.2565, 0.4529], ["Ti", "1a", 0.236, 0.9663, 0.7018], ["Ti", "1a", 0.2427, 0.4586, 0.2041], ["Ti", "1a", 0.2826, 0.7539, 0.0333], ["Ti", "1a", 0.4426, 0.7062, 0.7333], ["Ti", "1a", 0.4898, 0.0177, 0.4941], ["Ti", "1a", 0.4885, 0.4938, 0.9814], ["Ti", "1a", 0.5309, 0.2908, 0.2468], ["Ti", "1a", 0.7024, 0.2672, 0.9567], ["Ti", "1a", 0.7418, 0.5409, 0.7852], ["Ti", "1a", 0.7529, 0.0532, 0.2951], ["Ti", "1a", 0.7929, 0.7542, 0.5335], ["Ti", "1a", 0.96, 0.2215, 0.7483], ["O", "1a", 0.2614, 0.733, 0.2711], ["O", "1a", 0.5022, 0.9614, 0.7259], ["O", "1a", 0.5305, 0.5592, 0.2718], ["O", "1a", 0.5416, 0.7801, 0.036], ["O", "1a", 0.7166, 0.7829, 0.7631], ["O", "1a", 0.7145, 0.9499, 0.479], ["O", "1a", 0.7679, 0.2658, 0.2167], ["O", "1a", 0.9531, 0.2447, 0.0102], ["N", "1a", 0.0347, 0.7734, 0.9869], ["N", "1a", 0.0367, 0.0146, 0.7668], ["N", "1a", 0.2169, 0.4676, 0.9497], ["N", "1a", 0.2203, 0.7388, 0.7692], ["N", "1a", 0.2309, 0.52, 0.4547], ["N", "1a", 0.2649, 0.2314, 0.224], ["N", "1a", 0.2702, 0.0548, 0.5042], ["N", "1a", 0.4473, 0.2327, 0.957], ["N", "1a", 0.4538, 0.4597, 0.7233], ["N", "1a", 0.487, 0.0464, 0.263], ["N", "1a", 0.726, 0.276, 0.7203], ["N", "1a", 0.7543, 0.497, 0.5312], ["N", "1a", 0.7677, 0.5426, 0.0457], ["N", "1a", 0.9384, 0.9932, 0.2169], ["N", "1a", 0.9793, 0.7305, 0.4439], ["N", "1a", 0.9977, 0.2768, 0.5412]], "relaxed_in": "r²SCAN", "starting_structure": "a calculated one from the Materials Project"}, "values": {"sites": {"Ti1": {"Vzz_1e21_V_per_m2": 4.24, "asymmetry": 0.3, "isotope": "49Ti", "quadrupole_coupling_size_MHz": 25.3, "highest_NQR_line_MHz": 5.37}, "Ti2": {"Vzz_1e21_V_per_m2": 4.17, "asymmetry": 0.28, "isotope": "49Ti", "quadrupole_coupling_size_MHz": 24.9, "highest_NQR_line_MHz": 5.3}, "Ti3": {"Vzz_1e21_V_per_m2": 4.55, "asymmetry": 0.89, "isotope": "49Ti", "quadrupole_coupling_size_MHz": 27.2, "highest_NQR_line_MHz": 5.33}, "Ti4": {"Vzz_1e21_V_per_m2": -3.78, "asymmetry": 0.57, "isotope": "49Ti", "quadrupole_coupling_size_MHz": 22.6, "highest_NQR_line_MHz": 4.68}, "Ti5": {"Vzz_1e21_V_per_m2": -3.53, "asymmetry": 0.83, "isotope": "49Ti", "quadrupole_coupling_size_MHz": 21.1, "highest_NQR_line_MHz": 4.19}, "Ti6": {"Vzz_1e21_V_per_m2": -5.87, "asymmetry": 0.7, "isotope": "49Ti", "quadrupole_coupling_size_MHz": 35.0, "highest_NQR_line_MHz": 7.12}, "Ti7": {"Vzz_1e21_V_per_m2": -2.83, "asymmetry": 0.4, "isotope": "49Ti", "quadrupole_coupling_size_MHz": 16.9, "highest_NQR_line_MHz": 3.56}, "Ti8": {"Vzz_1e21_V_per_m2": -5.0, "asymmetry": 0.72, "isotope": "49Ti", "quadrupole_coupling_size_MHz": 29.9, "highest_NQR_line_MHz": 6.06}, "Ti9": {"Vzz_1e21_V_per_m2": 4.97, "asymmetry": 0.04, "isotope": "49Ti", "quadrupole_coupling_size_MHz": 29.7, "highest_NQR_line_MHz": 6.36}, "Ti10": {"Vzz_1e21_V_per_m2": 4.68, "asymmetry": 0.14, "isotope": "49Ti", "quadrupole_coupling_size_MHz": 27.9, "highest_NQR_line_MHz": 5.97}, "Ti11": {"Vzz_1e21_V_per_m2": -2.49, "asymmetry": 0.64, "isotope": "49Ti", "quadrupole_coupling_size_MHz": 14.9, "highest_NQR_line_MHz": 3.06}, "Ti12": {"Vzz_1e21_V_per_m2": -4.82, "asymmetry": 0.8, "isotope": "49Ti", "quadrupole_coupling_size_MHz": 28.8, "highest_NQR_line_MHz": 5.75}, "Ti13": {"Vzz_1e21_V_per_m2": -3.62, "asymmetry": 0.54, "isotope": "49Ti", "quadrupole_coupling_size_MHz": 21.6, "highest_NQR_line_MHz": 4.49}, "Ti14": {"Vzz_1e21_V_per_m2": -5.79, "asymmetry": 0.81, "isotope": "49Ti", "quadrupole_coupling_size_MHz": 34.6, "highest_NQR_line_MHz": 6.89}, "Ti15": {"Vzz_1e21_V_per_m2": -5.3, "asymmetry": 0.73, "isotope": "49Ti", "quadrupole_coupling_size_MHz": 31.7, "highest_NQR_line_MHz": 6.4}, "Ti16": {"Vzz_1e21_V_per_m2": -2.23, "asymmetry": 0.64, "isotope": "49Ti", "quadrupole_coupling_size_MHz": 13.3, "highest_NQR_line_MHz": 2.73}, "O1": {"Vzz_1e21_V_per_m2": 2.15, "asymmetry": 0.88, "isotope": "17O", "quadrupole_coupling_size_MHz": 1.33, "highest_NQR_line_MHz": 0.359}, "O2": {"Vzz_1e21_V_per_m2": 1.81, "asymmetry": 0.97, "isotope": "17O", "quadrupole_coupling_size_MHz": 1.12, "highest_NQR_line_MHz": 0.298}, "O3": {"Vzz_1e21_V_per_m2": 1.85, "asymmetry": 0.91, "isotope": "17O", "quadrupole_coupling_size_MHz": 1.14, "highest_NQR_line_MHz": 0.307}, "O4": {"Vzz_1e21_V_per_m2": 2.24, "asymmetry": 0.91, "isotope": "17O", "quadrupole_coupling_size_MHz": 1.39, "highest_NQR_line_MHz": 0.373}, "O5": {"Vzz_1e21_V_per_m2": -1.64, "asymmetry": 0.95, "isotope": "17O", "quadrupole_coupling_size_MHz": 1.01, "highest_NQR_line_MHz": 0.27}, "O6": {"Vzz_1e21_V_per_m2": -1.91, "asymmetry": 0.92, "isotope": "17O", "quadrupole_coupling_size_MHz": 1.18, "highest_NQR_line_MHz": 0.317}, "O7": {"Vzz_1e21_V_per_m2": -1.99, "asymmetry": 0.91, "isotope": "17O", "quadrupole_coupling_size_MHz": 1.23, "highest_NQR_line_MHz": 0.33}, "O8": {"Vzz_1e21_V_per_m2": -2.09, "asymmetry": 0.87, "isotope": "17O", "quadrupole_coupling_size_MHz": 1.29, "highest_NQR_line_MHz": 0.35}, "N1": {"Vzz_1e21_V_per_m2": 1.35, "asymmetry": 0.99, "isotope": "14N", "quadrupole_coupling_size_MHz": 0.665, "highest_NQR_line_MHz": 0.663}, "N2": {"Vzz_1e21_V_per_m2": 1.01, "asymmetry": 0.56, "Vzz_axis": "at 68° to its shortest bond (to Ti)", "isotope": "14N", "quadrupole_coupling_size_MHz": 0.501, "highest_NQR_line_MHz": 0.446}, "N3": {"Vzz_1e21_V_per_m2": 1.09, "asymmetry": 0.5, "Vzz_axis": "at 67° to its shortest bond (to Ti)", "isotope": "14N", "quadrupole_coupling_size_MHz": 0.538, "highest_NQR_line_MHz": 0.47}, "N4": {"Vzz_1e21_V_per_m2": 1.44, "asymmetry": 0.56, "Vzz_axis": "at 74° to its shortest bond (to Ti)", "isotope": "14N", "quadrupole_coupling_size_MHz": 0.711, "highest_NQR_line_MHz": 0.633}, "N5": {"Vzz_1e21_V_per_m2": -0.79, "asymmetry": 0.94, "Vzz_axis": "at 53° to its shortest bond (to Ti)", "isotope": "14N", "quadrupole_coupling_size_MHz": 0.389, "highest_NQR_line_MHz": 0.383}, "N6": {"Vzz_1e21_V_per_m2": 1.52, "asymmetry": 0.4, "Vzz_axis": "at 85° to its shortest bond (to Ti)", "isotope": "14N", "quadrupole_coupling_size_MHz": 0.749, "highest_NQR_line_MHz": 0.636}, "N7": {"Vzz_1e21_V_per_m2": 1.21, "asymmetry": 0.9, "Vzz_axis": "at 77° to its shortest bond (to Ti)", "isotope": "14N", "quadrupole_coupling_size_MHz": 0.596, "highest_NQR_line_MHz": 0.581}, "N8": {"Vzz_1e21_V_per_m2": 1.24, "asymmetry": 0.67, "Vzz_axis": "at 74° to its shortest bond (to Ti)", "isotope": "14N", "quadrupole_coupling_size_MHz": 0.614, "highest_NQR_line_MHz": 0.563}, "N9": {"Vzz_1e21_V_per_m2": 1.36, "asymmetry": 0.51, "Vzz_axis": "at 78° to its shortest bond (to Ti)", "isotope": "14N", "quadrupole_coupling_size_MHz": 0.673, "highest_NQR_line_MHz": 0.591}, "N10": {"Vzz_1e21_V_per_m2": 1.16, "asymmetry": 0.79, "Vzz_axis": "at 56° to its shortest bond (to Ti)", "isotope": "14N", "quadrupole_coupling_size_MHz": 0.571, "highest_NQR_line_MHz": 0.542}, "N11": {"Vzz_1e21_V_per_m2": 1.13, "asymmetry": 0.75, "Vzz_axis": "at 70° to its shortest bond (to Ti)", "isotope": "14N", "quadrupole_coupling_size_MHz": 0.561, "highest_NQR_line_MHz": 0.526}, "N12": {"Vzz_1e21_V_per_m2": 1.06, "asymmetry": 0.49, "Vzz_axis": "at 86° to its shortest bond (to Ti)", "isotope": "14N", "quadrupole_coupling_size_MHz": 0.524, "highest_NQR_line_MHz": 0.458}, "N13": {"Vzz_1e21_V_per_m2": 0.96, "asymmetry": 0.66, "Vzz_axis": "at 48° to its shortest bond (to Ti)", "isotope": "14N", "quadrupole_coupling_size_MHz": 0.472, "highest_NQR_line_MHz": 0.432}, "N14": {"Vzz_1e21_V_per_m2": 0.87, "asymmetry": 0.98, "isotope": "14N", "quadrupole_coupling_size_MHz": 0.431, "highest_NQR_line_MHz": 0.429}, "N15": {"Vzz_1e21_V_per_m2": 0.84, "asymmetry": 0.79, "Vzz_axis": "at 50° to its shortest bond (to Ti)", "isotope": "14N", "quadrupole_coupling_size_MHz": 0.415, "highest_NQR_line_MHz": 0.393}, "N16": {"Vzz_1e21_V_per_m2": 1.45, "asymmetry": 0.6, "Vzz_axis": "at 83° to its shortest bond (to Ti)", "isotope": "14N", "quadrupole_coupling_size_MHz": 0.718, "highest_NQR_line_MHz": 0.646}}}, "ground_state": {"method": "r²SCAN", "program": "dft", "energy_above_hull_meV_per_atom": 63, "magnetic_order": "none"}, "notes_on_the_results": {"notes": ["By Löwdin's projections, N16's p orbital along the axis of Vzz holds 1.39 electrons, and the two across it 1.42 each on average; N4's p orbital along the axis of Vzz holds 1.38 electrons, and the two across it 1.41 each on average; N6's p orbital along the axis of Vzz holds 1.38 electrons, and the two across it 1.42 each on average. These counts move charge from anions to cations, so they compare only between sites with like neighbours, and to about 0.03 electron. In our tests an imbalance of under 0.2 electron followed the gradient poorly.", "Where the asymmetry is near 1, Vzz's sign and axis say little."]}, "run_times": {"this_property": ["r²SCAN single point with electric field gradients (40 atoms, 96 k-points): 64 s on 16 vCPUs (Intel Xeon).", "r²SCAN single point (40 atoms, 96 k-points): 47 s on 16 vCPUs (AMD EPYC).", "Together these used 30 vCPU-minutes."]}}